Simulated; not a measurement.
{"formula": "Li2Cu2NpTe4", "space_group": "C2/m", "property": "Mössbauer parameters", "of": {"nucleus": "237Np"}, "method": {"name": "r²SCAN+rVV10", "program": "dft", "known_error": "In our tests its isomer shifts missed 6 measured ones by 6 mm/s on average, of a range of 92."}, "notes": ["The parameters are for atoms at rest. They are calculated with harder PAW data than usual. Velocities are for the γ ray of 59.54 keV. The coupling is eQVzz, for the ground level's tabulated quadrupole moment Q of +3886 mb (Stone, IAEA, INDC(NDS)-0833, 2021).", "The isomer shift is against NpAl₂, from the density at the nucleus by a straight line that is fitted to the measured shifts of 6 sites. So few sites, of which only one is in a metal, make the known error itself unsure. The one of Np(VI) was missed by 16 mm/s when it was left out of the fit. We haven't compared this nucleus's calculated couplings with measured ones.", "Spin–orbit coupling is left out, which can move the gradients at and beside Np and Te. In our tests it moved some heavy elements' by next to nothing, and Bi's in Bi₂Se₃ by over half.", "The gradients are those of the magnetic state, whose order, uneven filling of the orbitals or slight distortion can give a site a gradient or an asymmetry that the structure's symmetry forbids.", "The remaining notes are on the crystal's structure and ground state.", "A partly filled 5f shell has several states in r²SCAN, and a calculation can end in one that is up to 0.1 eV per atom above the lowest, with another gap and another ranking of the magnetic orders. In our tests, r²SCAN's volumes for metals with moments on uranium, plutonium or americium ran from 6% too small to 15% too large.", "The ground state's moments on neptunium are the spins alone, without the orbital moments that spin–orbit coupling brings. The real moments on neptunium, and their order, may be quite different, and in many such metals they vanish.", "DFT can miss strong correlation in the 5f bands of neptunium, so the real states at the Fermi level may be quite different.", "r²SCAN+rVV10 can give a metal moments that are too large, or that the real one lacks, and can choose the wrong order."], "values": {"sites": {"Np": {"isomer_shift_mm_per_s": 13, "quadrupole_coupling_mm_per_s": null}}}, "structure": {"cell": {"a": 15.653, "b": 4.086, "c": 8.331, "beta": 121.06}, "sites": [["Li", "4i", 0.1177, 0, 0.68], ["Cu", "4i", 0.313, 0, 0.0115], ["Np", "2a", 0, 0, 0], ["Te", "4i", 0.2301, 0, 0.2203], ["Te", "4i", 0.4948, 0, 0.7231]], "relaxed_in": "r²SCAN+rVV10", "starting_structure": "a calculated one from the Alexandria database"}, "ground_state": {"method": "r²SCAN+rVV10", "program": "dft", "energy_above_hull_meV_per_atom": 67, "magnetic_order": "ferromagnetic"}, "notes_on_the_results": {"notes": ["At Np the calculation gives a quadrupole coupling eQVzz of −9.78 mm/s, from Vzz = −5.00 along b and η = 0.69 (a coarser mesh of k-points changes it by 0.62 mm/s), with Vzz in 10²¹ V/m².", "No quadrupole coupling is given as a value, since the f shell may be partly filled, and this calculation can't be relied on for which of its orbitals are filled.", "No hyperfine field is given, since at Np it usually comes mostly from the 5f electrons' orbital moment, which needs spin–orbit coupling."]}, "run_times": {"this_property": ["r²SCAN+rVV10 single point with electric field gradients, 2 runs (9 atoms, spin-polarised, 800 eV cutoff): 11 min (864 k-points) and 89 min (1,800 k-points) on 16 vCPUs (Intel Xeon)."]}}